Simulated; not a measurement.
{"formula": "NaMg2MnBr8", "space_group": "P2/m", "property": "refractive index and optical absorption", "method": {"name": "r²SCAN+U+rVV10 by independent particles, moved to HSE06's gap, without excitons, local fields, phonons or spin–orbit coupling", "program": "dft", "known_error": "We have no test on magnets, and in our tests on 54 other crystals with direct gaps over 1.2 eV, it missed the refractive index measured below the gap by 3% on average."}, "notes": ["HSE06 can hold up moments and open a false gap in a compound that is really a metal, as many with one d electron or a mixed valence are.", "The onsets share the error of HSE06's gap. We have no test on such magnets, and in our tests on 44 magnetic insulators of 3d metals HSE06 missed the measured gap by 0.7 eV on average.", "The remaining notes are on the crystal's structure and ground state.", "In our tests on five chlorides and bromides, the gap in r²SCAN with a U was up to 1.5 eV too narrow.", "r²SCAN+U+rVV10 can choose the wrong magnetic order, or give one to a crystal that really has none."], "caution": "Some of these results are doubtful; see the notes after them.", "values": {"refractive_index_at_long_wavelengths": 2.21, "electronic_permittivity": 4.9, "refractive_index_at_589_nm": 1.84, "refractive_index_at_589_nm_by_polarisation": {"at 17° from a": 1.76, "along b": 1.98, "at 15° from c": 1.86}, "birefringence_at_long_wavelengths": 0.55, "birefringence_at_589_nm": 0.217, "abbe_number": null, "onset_of_direct_absorption_at_1_per_μm_eV": 1.21, "onset_above_band_gap_eV": 0.11, "onset_of_direct_absorption_at_10_per_μm_eV": 1.47, "direct_absorption_at_589_nm_per_μm": 12, "efficiency_of_an_ideal_solar_cell_0.5_μm_thick_by_direct_absorption_percent": 29.0}, "structure": {"cell": {"a": 6.159, "b": 7.766, "c": 6.694, "beta": 91.82}, "sites": [["Na", "1a", 0, 0, 0], ["Mg", "2l", 0.5, 0.2556, 0.5], ["Mn", "1b", 0, 0.5, 0], ["Br", "2m", 0.2822, 0, 0.6569], ["Br", "2n", 0.2575, 0.5, 0.6523], ["Br", "4o", 0.2427, 0.2744, 0.1516]], "relaxed_in": "r²SCAN+U+rVV10 (U = 1.7 eV on Mn)", "starting_structure": "a calculated one from the Alexandria database"}, "ground_state": {"method": "r²SCAN+U+rVV10", "program": "dft", "energy_above_hull_meV_per_atom": 85, "magnetic_order": "antiferromagnetic"}, "notes_on_the_results": {"notes": ["Every transition is moved up by 0.71 eV, which makes the least direct gap 1.21 eV, as in HSE06. The band gap in HSE06 is 1.10 eV, and without phonons nothing is absorbed between the two.", "The transition across r²SCAN+U+rVV10's least direct gap is forbidden or nearly so: its Kane energy 2|p|²/m is under 0.01 eV. No transition at that point up to 3.0 eV higher has a mean Kane energy of 1 eV.", "Some polarisation reaches 1 per μm at 1.21 eV, and at 1.41 eV all of them do, a spread of 0.20 eV. The first polarisation lies along b and the last at 6° from c, 90° apart.", "Up to 8 eV, the mean ε₂, smoothed by 0.1 eV, has peaks of 5.2 at 1.6 eV, 0.84 at 3.1 eV, 1.0 at 4.2 eV and 1.5 at 4.8 eV.", "Light of 589 nm lies above the direct gap, so the index there is the real part of a complex one, which we haven't tested and which can change fast with the wavelength. The mean index rises by 0.0561 from 656 to 486 nm, for an Abbe number of 14.9, which doesn't count, since the crystal absorbs at or near those wavelengths.", "Sunlight (AM1.5G) offers 44.2 mA/cm² above the band gap of 1.10 eV, of which a film 500 nm thick on a mirror, with no reflection at its front, absorbs 38.9 by direct transitions. With only the radiative loss of a perfect absorber with that gap, a film's efficiency would be 29.0%. That is as uncertain as the absorption near the edge.", "The shift exceeds the gap that it corrects, so the strength of the absorption near the edge is uncertain. Where that absorption is strong, the index is uncertain too, even at long wavelengths. In a magnet one shift for all transitions is crude, and those within an ion's own shell, which colour many such crystals, are missing."]}, "run_times": {"this_property": ["HSE06 single point with band energies (24 atoms, 18 k-points, bands at 9 k-points, spin-polarised): 87 s on 32 vCPUs (Intel Xeon).", "r²SCAN+U+rVV10 single point with independent-particle optics (24 atoms, 64 k-points, 32-point k-mesh for the optics, 225 bands, k·p interpolation between the k-points, spin-polarised): 1.9 min on 16 vCPUs (Intel Xeon).", "r²SCAN+U+rVV10 single point with independent-particle optics (24 atoms, 64 k-points, 1 k-point for the optics, 41 empty bands, spin-polarised): 66 s on 16 vCPUs (Intel Xeon).", "Together these used 94 vCPU-minutes."]}}